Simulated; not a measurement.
{"formula": "CaPdF6", "space_group": "R-3", "property": "point defect", "of": {"defect": "F vacancy"}, "method": {"name": "r²SCAN supercell at one k-point, searched from several starting structures in PBEsol, corrected for its size, and set against HSE06's band edges", "program": "VASP 6.6.1, with our DFT code for the band edges and the permittivity, and pydefect 0.10.1 for the correction", "known_error": "Seven anion vacancies' levels were 0.6 eV from measured ones on average; formation energies were 0.5 eV off for Schottky and Frenkel pairs, nearly all in halides, and a like calculation of neutral oxygen vacancies was 0.8 eV off."}, "notes": ["Charges from +1 to −3 were calculated, in a supercell of 64 atoms whose images lie 10.4 Å apart. There, at one mean-value k-point, away from Γ, VASP relaxed 15 defect structures with PBEsol, and then, with r²SCAN, the best at each charge that the defect held. A relaxation stops, often at its first step in the second functional, once it is predicted to gain under 4 meV more in the first or 8 meV in the second, and that gain is counted. One that runs out of steps may have up to 50 meV left. The size correction (after Kumagai and Oba) uses a static permittivity of 4.9 to 5.6 by axis.", "The remaining notes are on the crystal's structure and ground state.", "In our tests on compounds of Rh, Ir, Pd, Pt or Au with oxygen or a halogen, the gap in r²SCAN was typically 30 to 50% narrower than HSE06's, which may itself be too wide."], "caution": "Some of these results are doubtful; see the notes after them.", "values": {"stable_charges": null, "transition_levels": null, "formation_energy_with_fermi_level_at_valence_band_top_eV": null, "formation_energy_with_fermi_level_in_mid_gap_eV": null}, "structure": {"cell": {"a": 5.184, "c": 14.659}, "sites": [["Ca", "3a", 0, 0, 0], ["Pd", "3b", 0, 0, 0.5], ["F", "18f", 0.0373, 0.3653, 0.2432]], "relaxed_in": "r²SCAN", "starting_structure": "a measured one from the Crystallography Open Database"}, "ground_state": {"method": "r²SCAN", "program": "our DFT code", "energy_above_hull_meV_per_atom": 0, "magnetic_order": "none"}, "notes_on_the_results": {"notes": ["The band edges are HSE06's, by our DFT code, 4.5 eV apart. Aligned by the mean electrostatic potential, HSE06's valence-band top lies 1.29 eV below r²SCAN's, and its conduction-band bottom 0.59 eV above r²SCAN's, whose gap is 2.63 eV with the supercell's settings. Unless it is said below, a deep level stays put while those edges move, so its depth changes by that edge's shift.", "The defect's levels aren't settled, since at a charge of 0, −1, −2 and −3 a run didn't finish or didn't settle.", "The study goes on without counting those runs of the defect, so none of the numbers below is settled. That leaves no calculated state at a charge of −2 and −3, though one there may be stable. It may lie far lower, so any formation energy below may be far too high, and any charge beyond those that were calculated is a guess. As the Fermi level rises through the gap, the defect's charge goes from +1 to 0, then −1. (+1/0) lies 1.65 eV above the valence-band top and 2.86 eV below the conduction-band bottom. (0/−1) lies 3.82 eV above the valence-band top and 0.69 eV below the conduction-band bottom. A missing state could only deepen the donor level.", "At a charge of +1, its nearest Pd (at first 1.91 Å away) moves about 0.1 Å outwards, and its nearest Ca (at first 2.27 Å away) moves about 0.5 Å outwards. At a charge of 0, with one unpaired electron and 72% of the atoms' spin on one Pd, its nearest Pd (at first 1.91 Å away) moves by under 0.05 Å on average, and its nearest Ca (at first 2.27 Å away) moves about 0.4 Å outwards. At a charge of −1, its nearest Pd (at first 1.91 Å away) moves about 0.3 Å inwards, and its nearest Ca (at first 2.27 Å away) moves by under 0.05 Å on average.", "Formation energy, not settled: 1.31 eV with the Fermi level in mid-gap (−0.34 eV at the valence-band top and 0.63 eV at the conduction-band bottom), under the conditions of growth that favour the defect most, with a chemical potential, counted from the element at 0 K, of −1.55 eV for F, in equilibrium with solid CaF₂ from the Materials Project and solid PdF₃ from our own calculations. Under the conditions that favour it least, it costs 0.46 eV more. Where the energy is below zero, the defect would form until it had moved the Fermi level.", "At a charge of +1 the defect can capture an electron from the conduction-band bottom, which frees 2.86 eV. Its luminescence isn't settled, since its levels aren't, so these numbers are only for information. The atoms then move, by 3.5 amu^½ Å in mass-weighted distance, and give 1.14 eV to phonons, so the emission peaks at 1.72 eV. Of that relaxation, 0.35 eV is the correction for the cell's size, mostly for the ions' polarisation beyond it. The motion and its forces are only those within the cell. By the forces that set off that motion, the phonons' mean energy is 64 meV, and so the Huang–Rhys factor is 18. That makes the band 0.63 eV wide at half its height in the cold, and 0.69 eV at 300 K. The two states' parabolas cross 0.65 eV up, which is the classical barrier to capture without light. Any error in HSE06's gap passes into these energies.", "At a charge of 0, −1, −2 and −3 at least one starting structure didn't settle, or rearranged the whole cell, and is left out."]}, "run_times": {"this_property": ["Our DFT code, r²SCAN single point (8 atoms, 98 k-points): 6 s on 4 vCPUs (AMD EPYC).", "Our DFT code, HSE06 single point with band energies (8 atoms, 98 k-points, bands at 2 k-points): 23 s on 16 vCPUs (AMD EPYC).", "Our DFT code, r²SCAN single point with band energies (8 atoms, 196 k-points, bands at 4 k-points): 8 s on 4 vCPUs (AMD EPYC).", "Our DFT code, r²SCAN DFPT Γ-point phonons, permittivity and Born charges with their ground state (8 atoms, 162 k-points, further k-points of its own for the field's response): 17 s on 16 vCPUs (AMD EPYC).", "pydefect, finite-size charge corrections, 7 runs: 2 to 3 s each on 4 vCPUs, summing to 17 s.", "Its runs, timed or not, include those on the perfect crystal, and any on an element, but not those behind its hull of competing phases."]}}